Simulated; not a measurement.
{"formula": "LaYPd4Sn2", "space_group": "P-6m2", "property": "phonon-limited electrical resistivity", "method": {"name": "Harmonic phonons and their coupling to the electrons by linear response in r²SCAN, without spin–orbit coupling, and then the Boltzmann equation, whose result our own script scales to the converged plasma energy", "program": "dft", "known_error": "In our tests it gave 0.35 to 1.6 times the measured resistivities of 37 compounds, and typically 0.85 times."}, "notes": ["La and Y are ordered here on sites with like surroundings, over which a real sample may mix them at random. The resistivity is the ordered model's. Scattering by disorder is left out, and can far outweigh the phonons', so the disordered alloy's may be many times higher.", "The mesh of phonons stands for a supercell 14 Å wide. The electrons' smearing of 0.4 eV, with which the phonons were calculated, can hide a weak charge-density wave. For the sums over the Fermi surface, the phonons and their coupling were interpolated onto a much denser mesh.", "The resistivity that is given without an axis is the inverse of the conductivity's mean over directions, the mean free path is a mean too, and the plasma energy a root mean square.", "The wire is a square one along the best of three directions at right angles, whose walls scatter every electron diffusely. Wires in other directions may differ: in our two tests on cubic metals, they gave up to 7% more in NiAl, and about twice as much in ReO₃.", "In our tests on 20 superconductors, λ in r²SCAN was typically 1.5 times the value inferred from experiment."], "caution": "Some of these results are doubtful; see the notes after them.", "structure": {"cell": {"a": 4.613, "c": 9.151}, "sites": [["La", "1a", 0, 0, 0], ["Y", "1d", "1/3", "2/3", 0.5], ["Pd", "2g", 0, 0, 0.338], ["Pd", "2h", "1/3", "2/3", 0.1773], ["Sn", "2i", "2/3", "1/3", 0.2668]], "relaxed_in": "r²SCAN", "starting_structure": "a calculated one from the Open Quantum Materials Database"}, "values": {"resistivity_300K_microohm_cm": 23, "resistivity_by_axis_300K_microohm_cm": {"a": 18, "c": 53}, "resistivity_rise_300K_percent_per_K": 0.34, "resistivity_77K_microohm_cm": 4.8, "resistivity_of_8nm_wire_along_best_of_three_axes_300K_microohm_cm": 28, "current_weighted_mean_free_path_300K_nm": 6.3, "drude_lifetime_300K_fs": 9.3, "electronic_thermal_conductivity_by_wiedemann_franz_300K_W_per_m_K": 32, "plasma_energy_eV": 4.8, "plasma_energy_by_axis_eV": {"a": 5.4, "c": 3.4}, "root_mean_square_fermi_speed_1e6_m_per_s": 0.61, "states_of_both_spins_at_fermi_level_per_eV_per_atom": 0.5, "electron_phonon_coupling_lambda": 0.44, "transport_electron_phonon_coupling": 0.45, "phonon_energy_below_which_half_of_the_transport_coupling_lies_meV": 9.8, "phonon_energy_below_which_half_of_the_resistivity_at_77K_lies_meV": 9.4}, "ground_state": {"method": "r²SCAN", "program": "dft", "energy_above_hull_meV_per_atom": 19, "magnetic_order": "none"}, "notes_on_the_results": {"notes": ["In μΩ cm, the resistivity is 1207 times the transport coupling, λ_tr, over the square of the plasma energy in eV, times 0.98 for how fully 300 K excites the phonons, and times 0.99 for the rest: the current favours the states that scatter least, and the bands change within kT of the Fermi level. The rise with temperature and the value at 77 K are by Ziman's formula, which at 77 K lay 10 to 80% above the full Boltzmann equation in our tests.", "The mean free path isn't scaled to the converged plasma energy, and its convergence with the mesh for the Fermi surface wasn't checked. With an eighth of the points on the mesh for the Fermi surface, the resistivity comes out 2% lower, and the wire's differs by 1%. The full mesh's density of states is within 3% of the converged one. The phonons' own mesh wasn't refined. At q = (0.5, 0, 0) and q = (0.5, 0, 0.5) in the reciprocal axes of the cell that is given, where a distortion would double the primitive cell, the phonons are merely interpolated, so an instability there could be missed."]}, "run_times": {"this_property": ["r²SCAN single point, 2 runs (8 atoms): 8 s (75 k-points) and 29 s (726 k-points) on 4 vCPUs (Intel Xeon).", "r²SCAN relaxation (8 atoms, 256 k-points, 4 steps): 23 s on 4 vCPUs (Intel Xeon).", "r²SCAN DFPT electron–phonon coupling with its ground state, Boltzmann resistivity and Eliashberg equations (8 atoms, 144 k-points, 18-point q-mesh, 3,888-point fine k- and q-mesh): 8.9 min on 60 vCPUs (Intel Xeon).", "Together these used 9.0 vCPU-hours."]}}